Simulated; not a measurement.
{"formula": "Sr2Cu(BO3)2", "space_group": "P2_1/c", "property": "Bader charges", "method": {"name": "r²SCAN, with Bader's analysis of the density", "program": "our DFT code", "known_error": "In our tests on over 100 crystals, our DFT code's and VASP's mean charges of an element differed by 0.01 e in the median, and by about 0.3 e at most, in perchlorates, where our DFT code's match a calculation with all the electrons."}, "notes": ["Sites are numbered by element in the order of the structure's list, and are given only where an element's atoms differ by 0.05 e or more.", "A Bader charge is not an oxidation state: in a salt it's usually smaller, and in an alloy it also counts how the atoms share the space.", "Our own script averages the atoms' charges, and gives any maximum of the density on a bond between two like atoms of a non-metal or metalloid to those atoms.", "The remaining notes are on the crystal's structure and ground state.", "r²SCAN can choose the wrong magnetic order, or give one to a crystal that really has none."], "caution": "The crystal's structure or ground state is in some doubt; see the notes after the results.", "structure": {"cell": {"a": 5.729, "b": 8.821, "c": 6.011, "beta": 116.66}, "sites": [["Sr", "4e", 0.3287, 0.1048, 0.6614], ["Cu", "2a", 0, 0, 0], ["B", "4e", 0.1971, 0.7481, 0.3395], ["O", "4e", 0.0353, 0.1865, 0.1853], ["O", "4e", 0.2059, 0.5941, 0.8186], ["O", "4e", 0.4114, 0.6631, 0.3844]], "relaxed_in": "r²SCAN", "starting_structure": "a measured one from the Crystallography Open Database"}, "values": {"mean_charges_e": {"Sr": 1.65, "Cu": 1.15, "B": 2.4, "O": -1.54}, "charges_of_unlike_sites_e": {"O1": -1.51, "O2": -1.51, "O3": -1.61}, "mean_basin_volumes_Å3": {"Sr": 16.8, "Cu": 11.6, "B": 1.5, "O": 14.6}}, "ground_state": {"method": "r²SCAN", "program": "our DFT code", "energy_above_hull_meV_per_atom": 0, "magnetic_order": "ferromagnetic", "kind_of_order_is_decided_in_this_method": false}, "notes_on_the_results": {"notes": ["The remaining notes are on the crystal's structure and ground state.", "The magnetic order is undecided, since the lowest states are too close to rank with confidence.", "The gap depends on the order: in r²SCAN and on the same k-points, another state, with opposed spins and no net moment, has a gap that is 0.13 eV wider.", "Without a U, the gap in r²SCAN of a compound with moments on an open d shell can be several times too narrow."]}, "run_times": {"this_property": ["Our DFT code, r²SCAN single point with Bader charges (22 atoms, 144 k-points, spin-polarised): 42 s on 16 vCPUs (Intel Xeon)."]}}